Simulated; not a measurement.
{"formula": "FrSiH3", "space_group": "Pnma", "property": "spin–orbit splittings at the band edges", "method": {"name": "r²SCAN with spin–orbit coupling", "program": "dft", "known_error": "In our tests on 11 semiconductors with no atom heavier than tellurium, r²SCAN's split-off energies were typically 5% under the measured ones (in Carrier and Wei, arXiv:cond-mat/0403409), while its gaps are usually too narrow, and its spin splittings have had only one test against measurement (Sakano et al., arXiv:1205.3005)."}, "notes": ["The bands, and so the gap, were made self-consistent with spin–orbit coupling, with no atom moved.", "The crystal has an inversion, which with time reversal keeps every level twofold, so no band's spins are split.", "The remaining notes are on the crystal's structure and ground state.", "Nearly all the compounds of Fr from which the hull is built are copies of like elements' compounds, so a missing competing phase is likelier than usual.", "The gap in r²SCAN is typically 20 to 30% too narrow, by our tests."], "structure": {"cell": {"a": 9.749, "b": 6.081, "c": 7.534}, "sites": [["Fr", "4c", 0.1972, 0.25, 0.1621], ["Si", "4c", 0.04, 0.25, 0.6608], ["H", "4c", 0.3842, 0.25, 0.8096], ["H", "8d", 0.0653, 0.0663, 0.7977]], "relaxed_in": "r²SCAN", "starting_structure": "a guess, made by putting other elements into another crystal's structure, with its cell estimated from like compounds, by learned potentials and a fit to DFT's volumes"}, "values": {"r²SCAN_gap_without_the_coupling_eV": 2.46, "r²SCAN_gap_with_the_coupling_eV": 2.46, "valence_top_at": "Γ", "conduction_bottom_at": "Γ", "valence_spin_splitting_meV": 0, "valence_spin_splitting_coefficient_α_eV_Å": 0, "conduction_spin_splitting_meV": 0, "conduction_spin_splitting_coefficient_α_eV_Å": 0}, "ground_state": {"method": "r²SCAN", "program": "dft", "energy_above_hull_meV_per_atom": 19, "magnetic_order": "none"}, "notes_on_the_results": {"notes": ["Without the coupling, neither edge is a threefold level that lies clear of the other bands, so no split-off energy is given."]}, "run_times": {"this_property": ["r²SCAN+SOC single point with band energies (20 atoms, 24 k-points, with a search for the band edges over many further k-points): 5.3 min on 16 vCPUs (Intel Xeon)."]}}